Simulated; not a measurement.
{"step": "CH2CHCHCH2* → CH2CHCHCH* + H*", "face": "Ni₂Al₃(10-11)", "about": "Part of a network of reactions for the thermal atomic layer deposition of Ni2Al3 on itself. The slab was cut from the crystal at rev-vdW-DF2's lattice (a = 4.023, c = 4.895 Å), and is 8.5 Å thick, with its lowest 56% of atoms held and Al outermost. In rev-vdW-DF2 it had the lowest surface energy of 27 endings of 9 low-index faces that aren't polar, each in its smallest cell, at chemical potentials midway between those of the film's equilibria with its two neighbouring solids. In rev-vdW-DF2's tests of this slab with Cl, CO and an adatom, a finer k-mesh than the energies' moved an energy of adsorption by up to 0.01 eV (0.9%), a wider cell (where the site was the same) by 0.01 eV (0.9%), and more held layers by 0.04 eV (2.9%), where the percentages are of those energies' mean size.", "method": "Plane-wave PAW DFT in our DFT code. rev-vdW-DF2 made the structures and vibrations, from starts that learned potentials proposed, and r²SCAN+rVV10, optB88-vdW and RPBE are single points on those structures. optB88-vdW is close kin to rev-vdW-DF2, so their agreement shows little, and RPBE has no dispersion, so it binds large fragments too weakly. A star marks what is adsorbed. Each fragment is alone in its cell on a clean face, where a film that grows is crowded and rough. Energies are electronic, with no zero-point energy unless they say so. The slab is Al60Ni30, with its lowest 50 atoms held, in a cell of 1.21 nm² by 25 Å, with a dipole correction. Its k-mesh is 2×2 shifted for structures and 3×3 for energies, which are extrapolated from a Gaussian smearing of 0.2 eV. Each energy had a search for lower electronic states. rev-vdW-DF2's also tested for a magnet, and the other methods have spin only where it found one. Wavenumbers are with the slab held still, so by the reduced mass the stretch of a bond to one of its atoms is too low, by up to about half where that atom is much the lighter. Reactants and products are each at their lowest found, and apart, from runs that aren't among those timed here. Free molecules and solids were relaxed in rev-vdW-DF2 too, in cells and meshes of their own, and each method has one cutoff for them and the slab. Atoms count as bonded within 1.22 times the sum of their covalent radii plus 0.1 Å, and hollows of different stacking aren't told apart.", "search": "The learned potential PET-MAD began 18 scans and 40 guesses with the bonds half made, and refined the lowest, which it also tried at 24 other places. Another learned potential climbed from 32 copies of the lowest tops. DFT tried 3 of the lowest paths, and a lower one may exist. Moves between sites and conformers are taken to be faster than the step. One calculator jumped between all these structures, which is the likely cause of any warning on its trajectory's energy.", "known_errors": ["Against 15 barriers of small molecules on Ru, Rh, Ir and NiAl, derived from measurements (three are those of functionals that match molecular beams, one of them RPBE), the mean absolute error was 0.41 eV (46% of the mean size) in rev-vdW-DF2, 0.50 (55%) in r²SCAN+rVV10, 0.35 (39%) in optB88-vdW and 0.16 (18%) in RPBE. On average rev-vdW-DF2 put the 7 from the gas 0.56 eV (77%) too low, the 5 splittings on the surface 0.29 eV (31%) too low and the 3 recombinations 0.28 eV (22%) too high. In rev-vdW-DF2, 29 differences between them of over 0.2 eV (0.87 on average) were 58% off, and 86% had the right sign. So rev-vdW-DF2 missed our pass mark (0.2 eV and 25%, with differences under 50% off and 85% right in sign). RPBE met it. Trends between faces are barely tested. No measured case had a halogen, a precursor or a large ligand, or was on Mo or a silicide.", "A random 162 steps were searched again on PET-MAD alone, about three times as hard and from another seed. In rev-vdW-DF2 its top was over 0.1 eV lower (about 14% of a typical barrier) in 24, and that much higher in 11. Only 10 of the lower ones were converged saddles that lead to the products, and those were at most 0.5 eV lower.", "As a test of the program alone, VASP made r²SCAN+rVV10 single points on the same structures for 1099 steps of smaller fragments without spin. Its barriers differed from our DFT code's by a mean 0.004 eV (0.6% of their mean size), and by at most 0.03."], "outcome": "The top is a saddle that was converged on DFT's forces, with a negative curvature along its mode. DFT relaxations from its two sides gave the structures before and after it. Those could stop at 0.05 eV/Å, so either may be a shelf and no true minimum.", "top_above_the_reactants_eV": {"rev-vdW-DF2": 1.84, "r²SCAN+rVV10": 2.02, "optB88-vdW": 1.82, "RPBE": 1.9, "range": "0.20 eV, 11% of their mean size (0.20 eV without RPBE)"}, "top_above_the_free_molecule_eV": {"rev-vdW-DF2": -0.72, "r²SCAN+rVV10": -0.76, "optB88-vdW": -0.79, "RPBE": 0.21, "range": "1.00 eV, 161% of their mean size (0.07 eV without RPBE)", "signs": "differ, but only by RPBE's"}, "reaction_energy_eV": {"rev-vdW-DF2": 0.45, "r²SCAN+rVV10": 0.48, "optB88-vdW": 0.4, "RPBE": 0.54, "range": "0.14 eV, 30% of their mean size (0.08 eV without RPBE)", "signs": "agree"}, "rates": {"about": "By transition-state theory, at kT/h over the highest in free energy of the top and the two sides, with no tunnelling, diffusion or count of equivalent paths. Where two fragments meet, a constant is per site, and is to be multiplied by both coverages. The adsorbate's atoms vibrate harmonically on a rigid slab, with imaginary modes and those under 50 cm⁻¹ raised to that, which understates the entropy of what is loosely bound.", "°C": [200, 300, 400], "forward": {"rev-vdW-DF2_zero_point_change_to_the_top_eV": -0.24, "rev-vdW-DF2_prefactor_over_the_top_at_300_°C_per_s": "8.3e+12", "log10_rate_constant_per_s": {"rev-vdW-DF2": [-4.3, -1.2, 1.0], "r²SCAN+rVV10": [-6.2, -2.8, -0.4], "optB88-vdW": [-4.0, -1.0, 1.2], "RPBE": [-4.9, -1.7, 0.5], "range": [2.2, 1.8, 1.6], "range_without_RPBE": [2.2, 1.8, 1.6]}}, "backward": {"rev-vdW-DF2_zero_point_change_to_the_top_eV": -0.08, "rev-vdW-DF2_prefactor_over_the_top_at_300_°C_per_s": "1.4e+13", "log10_rate_constant_per_s": {"rev-vdW-DF2": [-0.9, 1.6, 3.3], "r²SCAN+rVV10": [-2.6, 0.2, 2.2], "optB88-vdW": [-1.2, 1.4, 3.2], "RPBE": [-0.6, 1.9, 3.6], "range": [2.0, 1.7, 1.4], "range_without_RPBE": [1.7, 1.4, 1.1]}}, "from_the_gas": {"about": "Of an ideal gas that is trapped at every collision, and then either leaves or takes this step, on 15 sites a nm².", "collisions_per_site_and_s_at_10_Pa": [11000.0, 10000.0, 9200.0], "log10_chance_per_collision": {"rev-vdW-DF2": [0.0, 0.0, 0.0], "r²SCAN+rVV10": [0.0, 0.0, 0.0], "optB88-vdW": [0.0, 0.0, 0.0], "RPBE": [-5.5, -5.3, -5.2], "range": [5.5, 5.3, 5.2], "range_without_RPBE": [0.0, 0.0, 0.0]}}}, "in_rev-vdW-DF2": {"apart": {"CH2CHCHCH2*": "C to 1 Al (×4)", "CH2CHCHCH*": "C to 2 Al; C to 1 Al (×2)", "H*": "H to 1 Al"}, "along_the_path": {"before": {"eV_against_the_top_on_the_structures_mesh": -1.85, "parting_C8–H9_Å": 1.1, "bonded": "C to 1 Al (×4)"}, "top": {"eV_against_the_top_on_the_structures_mesh": 0.0, "parting_C8–H9_Å": 1.62, "bonded": "C to 1 Al (×3); H to 1 Al"}, "after": {"eV_against_the_top_on_the_structures_mesh": -0.61, "parting_C8–H9_Å": 3.09, "bonded": "C to 1 Al (×3); H to 1 Al"}}, "at_the_top": {"bonds_to_the_slab_Å": {"C1–Al(s)": [2.02], "C4–Al(s)": [2.06], "C8–Al(s)": [2.0], "H9–Al(s)": [1.85]}, "own_bonds_Å": {"C1–C4": 1.57, "C4–C6": 1.48, "C6–C8": 1.37}, "bader_charge_e": -2.32, "bader_charges_e": {"C1": -0.62, "C4": -0.54, "C6": -0.04, "C8": -0.66}, "work_function_eV": {"clean": 3.87, "with_it": 4.06}, "largest_move_of_a_slab_atom_Å": 0.37, "wavenumbers_cm-1": "1135i 108 130 168 263 307 376 456 472 543 590 688 741 812 860 923 956 1016 1059 1089 1134 1257 1281 1361 1454 2901 2935 2955 2962 2993", "structure_Å": "C1 0.00 0.00 2.12; H2 0.30 0.87 2.73; H3 0.51 -0.88 2.56; C4 -1.55 -0.21 2.20; H5 -1.76 -1.11 2.80; C6 -2.28 0.94 2.77; H7 -2.62 0.83 3.81; C8 -2.52 2.14 2.14; H9 -1.17 2.75 1.48; H10 -2.93 2.95 2.77; Al(s) 0.65 0.22 0.21; Al(s) -2.12 -0.56 0.25; Al(s) -2.73 2.30 0.16; Al(s) -0.03 2.88 0.03"}}, "notes": ["No barrier was sought between the gas and its adsorbed state."], "run_times": ["a search for a fragment's poses with the learned potential PET-MAD (100 atoms): 757 s on 16 vCPUs (Intel Xeon).", "a search for a step's saddles with the learned potential PET-MAD (100 atoms): 1,046 s on 16 vCPUs (Intel Xeon).", "rev-vdW-DF2 search for a saddle and its ends in our DFT code, with the learned potential PET-MAD choosing the steps (100 atoms): 784 s on 16 vCPUs (AMD EPYC).", "rev-vdW-DF2 relaxation of a slab in our DFT code (90 atoms): 31 s on 16 vCPUs (AMD EPYC).", "rev-vdW-DF2 single point on a slab in our DFT code, with a search for lower electronic states, 3 runs (90 to 100 atoms): 43 to 650 s each on 16 vCPUs (AMD EPYC, Intel Xeon).", "r²SCAN+rVV10 single point on a slab in our DFT code, with a search for lower electronic states, 2 runs (90 to 100 atoms): 135 to 139 s each on 16 vCPUs (AMD EPYC).", "optB88-vdW single point on a slab in our DFT code, with a search for lower electronic states, 2 runs (90 to 100 atoms): 32 to 93 s each on 16 vCPUs (AMD EPYC, Intel Xeon).", "RPBE single point on a slab in our DFT code, with a search for lower electronic states, 2 runs (90 to 100 atoms): 42 to 45 s each on 16 vCPUs (AMD EPYC).", "searches for saddles and their ends with a learned potential, and not DFT (100 atoms): 21 s on one shared H100.", "rev-vdW-DF2 force constants of an adsorbate by finite differences in our DFT code, 2 runs (100 atoms): 374 to 615 s each on 16 vCPUs (AMD EPYC)."]}